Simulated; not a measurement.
{"material": "NiGe on N-terminated diamond(111)", "family": "contacts to diamond", "design": {"semiconductor": "diamond", "face": "(111)", "contact": "NiGe", "termination": "N"}, "name": "NiGe on N-terminated diamond(111)", "semiconductor": "diamond", "semiconductor_face": "(111)", "contact": "NiGe", "contact_structure": "MnP type", "contact_space_group": "Pnma", "spin": "none, so any magnetic order is left out", "terminating_element": "N", "segregated_element": null, "method": "Periodic cells of alternating semiconductor and contact, each with two interfaces and its own orientation of the contact, which takes the strain. The learned potential PET-MAD chose each cell's endings and arrangement. Our DFT code then relaxed all but the semiconductor's middle in r²SCAN (PAW, 480 eV). A barrier joins r²SCAN's Fermi level to the bulk's HSE06 band edges through the electrostatic potential in that middle, with spin–orbit coupling in the valence edge. It and the interface energy are means of the cell's two interfaces. The interface energy is against the bulk semiconductor and the strained contact, whose strain energy is the learned potential's, at the chemical potentials given, which are in the middle of any range that is left free, and against the pure element for any added atoms. That with no reservoir has each cell at the potentials that favour it least, of those that the two crystals allow. A relaxation has settled once its forces are under 0.12 eV/Å and the next step promises under 0.03 eV, or once they are under 0.35 eV/Å and two steps have gained under 0.03 eV.", "check_against_measurements": {"summary": "This method failed its comparison with measurements on such contacts. Against published hole barriers of 38 contacts on bare or terminated diamond, it was 0.62 eV off (root mean square), and 0.31 eV too high on average. The difference between two contacts or terminations was 0.66 eV off, which ties with the 0.67 eV of predicting none. Compounds and interface energies are unchecked. That comparison came before terminated faces were made to keep their order, and a rerun of most of those cases was no better. The calculated gap is 5.30 eV, against a measured 5.47 (as quoted by Baumann and Nemanich, Journal of Applied Physics 83, 2072, 1998). So these values are this method's, and aren't known to be a real contact's.", "properties": {}}, "notes": ["with one cell, the barrier is that of the arrangement found, and another search could give a different one", "every interface is clean and at 0 K; the search lets the outer 3 to 4 Å of each crystal mix, which for a reactive metal can take up most or all of the contact, as that may be only 11 Å thick", "the search is short and can miss the lowest arrangement, and the barriers have no image lowering or band bending", "the k-mesh is shifted to leave out the zone's centre, so states at a band's very edge aren't sampled; a negative barrier means that the Fermi level lies in the band, and its size is rough", "VASP supplied the band edges' small steps from the k-mesh to the true extrema, and the spin–orbit shift", "each face has one terminating atom for each of its outer atoms, and the search favoured arrangements that keep that layer on it under the contact"], "caution": "Some of these results are doubtful; see the notes after them.", "electron_barrier_eV": 0.54, "hole_barrier_eV": 4.76, "hse06_band_gap_eV": 5.3, "interface_energy_J_per_m2": 5.1, "interface_energy_with_no_reservoir_J_per_m2": 5.27, "values_are": "means over the cells", "cells_without_a_result": 0, "barrier_standard_error_eV": 0.17, "barrier_standard_error_is": "from the 0.17 eV by which such a contact's cells usually scatter", "chemical_potentials_against_the_elements_eV": {"C": 0.0, "Ni": -0.26, "Ge": -0.26}, "cells": [{"contact_face": "(100)", "contact_strains_percent": [-0.6, -3.5], "area_angstrom2": 38.4, "formula": "C112Ge24N14Ni27", "electron_barrier_eV": 0.54, "hole_barrier_eV": 4.76, "interface_energy_J_per_m2": 5.1, "k_mesh": [6, 6, 1], "largest_force_eV_per_angstrom": 0.424, "relaxation_settled": false, "thickest_mixed_layer_angstrom": 0.0, "contact_atoms": 51, "contact_atoms_over_3.6_angstrom_from_the_semiconductors": 44, "structure_from_the_learned_potential": {"lattice_angstrom": [[-1.259, 6.541, 0.0], [-5.035, -4.361, 0.0], [-1.604, 0.217, 37.261]], "species": ["Ni", "Ni", "Ni", "Ni", "Ge", "Ge", "Ge", "Ge", "Ni", "Ni", "Ni", "Ni", "N", "N", "N", "N", "N", "N", "N", "C", "C", "C", "C", "C", "C", "C", "C", "C", "C", "C", "C", "C", "C", "C", "C", "C", "C", "C", "C", "C", "C", "C", "C", "C", "C", "C", "C", "C", "C", "C", "C", "C", "C", "C", "C", "C", "C", "C", "C", "C", "C", "C", "C", "C", "C", "C", "C", "C", "C", "C", "C", "C", "C", "C", "C", "C", "C", "C", "C", "C", "C", "C", "C", "C", "C", "C", "C", "C", "C", "C", "C", "C", "C", "C", "C", "C", "C", "C", "C", "C", "C", "C", "C", "C", "C", "C", "C", "C", "C", "C", "C", "C", "C", "C", "C", "C", "C", "C", "C", "C", "C", "C", "C", "C", "C", "C", "C", "C", "C", "C", "C", "N", "N", "N", "N", "N", "N", "N", "Ni", "Ni", "Ni", "Ge", "Ge", "Ge", "Ge", "Ni", "Ni", "Ni", "Ni", "Ge", "Ge", "Ge", "Ge", "Ni", "Ni", "Ni", "Ni", "Ge", "Ge", "Ge", "Ge", "Ni", "Ni", "Ni", "Ni", "Ge", "Ge", "Ge", "Ge", "Ni", "Ni", "Ni", "Ni", "Ge", "Ge", "Ge", "Ge"], "cartesian_positions_angstrom": [[-2.644, -0.073, -13.256], [-5.029, -2.361, -13.188], [-1.235, 5.849, -13.136], [-3.639, 3.687, -13.1], [-4.799, -0.201, -12.268], [-2.062, 1.926, -12.119], [-1.817, -1.15, -11.407], [-5.252, 2.95, -11.356], [-3.365, 0.583, -10.664], [-5.318, -1.717, -10.634], [-6.013, 0.804, -10.592], [-2.97, 3.227, -10.563], [-5.049, -1.478, -8.516], [-3.757, 0.71, -8.501], [-1.243, 5.101, -8.502], [-2.534, 2.922, -8.487], [-1.262, 0.722, -8.44], [-2.524, -1.455, -8.424], [-5.032, 2.915, -8.404], [-1.256, 3.637, -7.97], [-3.766, -0.742, -7.956], [-5.026, 1.474, -7.948], [-2.512, 1.44, -7.946], [-1.274, -0.717, -7.945], [-5.043, -2.924, -7.933], [-3.785, 3.646, -7.914], [-3.785, -0.722, -6.424], [-1.258, 3.635, -6.425], [-5.037, 1.447, -6.413], [-2.518, 1.456, -6.412], [-1.254, -0.727, -6.42], [-5.034, -2.898, -6.412], [-3.771, 3.638, -6.399], [-2.518, -0.003, -5.915], [-1.257, 2.183, -5.904], [-5.041, -4.356, -5.905], [-5.037, -0.002, -5.903], [-3.777, -2.173, -5.9], [-2.51, 4.366, -5.903], [-3.775, 2.179, -5.899], [-1.26, 2.185, -4.36], [-2.518, -0.0, -4.37], [-3.776, 2.182, -4.359], [-3.777, -2.18, -4.361], [-6.293, 2.184, -4.363], [-5.034, 0.005, -4.362], [-2.511, 4.36, -4.363], [-5.033, -1.446, -3.855], [-1.256, 5.092, -3.856], [-3.774, 0.728, -3.856], [-5.035, 2.906, -3.852], [-1.261, 0.727, -3.857], [-2.518, 2.908, -3.85], [-2.515, -1.455, -3.856], [-5.036, -1.454, -2.313], [-1.259, 5.088, -2.313], [-3.777, 0.727, -2.313], [-5.036, 2.907, -2.313], [-1.259, 0.727, -2.313], [-2.518, 2.907, -2.313], [-2.518, -1.454, -2.313], [-3.777, -0.727, -1.799], [-5.036, 1.454, -1.799], [-2.518, 1.454, -1.799], [-3.777, 3.634, -1.799], [-5.036, -2.907, -1.799], [-1.259, 3.634, -1.799], [-1.259, -0.727, -1.799], [-3.777, -0.727, -0.257], [-5.036, 1.454, -0.257], [-2.518, 1.454, -0.257], [-3.777, 3.634, -0.257], [-5.036, -2.907, -0.257], [-1.259, 3.634, -0.257], [-1.259, -0.727, -0.257], [-2.518, 0.0, 0.257], [-3.777, 2.18, 0.257], [-1.259, 2.18, 0.257], [-2.518, 4.361, 0.257], [-3.777, -2.18, 0.257], [-5.036, 0.0, 0.257], [-1.259, 6.541, 0.257], [-2.518, 0.0, 1.799], [-3.777, 2.18, 1.799], [-1.259, 2.18, 1.799], [-2.518, 4.361, 1.799], [-3.777, -2.18, 1.799], [-5.036, 0.0, 1.799], [-1.259, 6.541, 1.799], [-1.259, 0.727, 2.313], [-2.518, 2.907, 2.313], [-5.036, -1.454, 2.313], [-1.259, 5.088, 2.313], [-2.518, -1.454, 2.313], [-3.777, 0.727, 2.313], [-5.036, 2.907, 2.313], [-1.259, 0.728, 3.857], [-2.52, 2.905, 3.853], [-5.041, -1.453, 3.852], [-1.267, 5.088, 3.855], [-2.517, -1.459, 3.854], [-3.78, 0.728, 3.857], [-5.04, 2.9, 3.854], [-5.035, -2.905, 4.362], [-5.042, 1.45, 4.366], [-3.776, -0.732, 4.361], [-1.263, 3.635, 4.365], [-3.78, 3.628, 4.363], [-2.52, 1.453, 4.367], [-1.264, -0.726, 4.373], [-5.038, 1.461, 5.906], [-5.038, -2.91, 5.901], [-1.258, 3.636, 5.904], [-3.775, -0.726, 5.903], [-3.775, 3.631, 5.907], [-2.523, 1.444, 5.909], [-1.264, -0.723, 5.922], [-1.27, 2.178, 6.41], [-5.032, 0.009, 6.406], [-3.775, -2.187, 6.412], [-2.526, 0.001, 6.444], [-5.033, -4.357, 6.436], [-3.775, 2.179, 6.427], [-2.516, 4.356, 6.428], [-5.062, -0.014, 7.922], [-1.247, 2.167, 7.933], [-3.768, -2.16, 7.936], [-0.018, -0.007, 7.973], [-2.512, -0.009, 7.981], [-2.517, 4.37, 7.966], [-3.791, 2.167, 7.973], [-5.035, -1.46, 8.405], [-1.258, 0.727, 8.469], [-2.517, -1.452, 8.472], [-1.261, 5.082, 8.47], [-3.82, 0.709, 8.51], [-2.515, 2.886, 8.51], [-5.034, 2.929, 8.518], [-4.396, 0.691, 10.546], [-2.263, 2.696, 10.574], [-4.823, 3.275, 10.616], [-5.029, -1.496, 11.323], [-2.482, 0.737, 11.693], [-5.704, 1.758, 12.113], [-3.192, 4.045, 12.136], [-4.271, -0.01, 13.14], [-1.585, 2.375, 13.147], [-4.054, -2.679, 13.183], [-1.449, -0.5, 13.261], [-3.796, 2.166, 14.143], [-1.273, 4.37, 14.291], [-0.651, 1.122, 14.881], [-3.187, -1.11, 14.865], [-2.169, 2.774, 15.876], [-4.61, 0.65, 15.88], [-2.325, 5.572, 15.943], [-4.819, 3.355, 15.919], [-2.527, 0.717, 16.963], [-5.052, -1.457, 16.929], [-5.674, 1.81, 17.592], [-3.165, 3.984, 17.591], [-1.674, 2.29, 18.604], [-4.209, 0.093, 18.604], [-1.502, -0.476, 18.657], [-4.022, -2.646, 18.651], [-3.799, 2.177, 19.665], [-1.286, 4.368, 19.672], [-0.654, 1.092, 20.312], [-3.182, -1.082, 20.32], [-2.119, 2.801, 21.329], [-4.666, 0.629, 21.343], [-2.318, 5.554, 21.376], [-4.827, 3.368, 21.368], [-2.533, 0.724, 22.39], [-5.025, -1.482, 22.404], [-5.723, 1.863, 23.046], [-3.172, 3.973, 23.028]]}, "structure_relaxed_in_r2scan": {"lattice_angstrom": [[-1.259, 6.541, 0.0], [-5.035, -4.361, 0.0], [-1.327, -0.035, 37.855]], "species": ["Ni", "Ni", "Ni", "Ni", "Ge", "Ge", "Ge", "Ge", "Ni", "Ni", "Ni", "Ni", "N", "N", "N", "N", "N", "N", "N", "C", "C", "C", "C", "C", "C", "C", "C", "C", "C", "C", "C", "C", "C", "C", "C", "C", "C", "C", "C", "C", "C", "C", "C", "C", "C", "C", "C", "C", "C", "C", "C", "C", "C", "C", "C", "C", "C", "C", "C", "C", "C", "C", "C", "C", "C", "C", "C", "C", "C", "C", "C", "C", "C", "C", "C", "C", "C", "C", "C", "C", "C", "C", "C", "C", "C", "C", "C", "C", "C", "C", "C", "C", "C", "C", "C", "C", "C", "C", "C", "C", "C", "C", "C", "C", "C", "C", "C", "C", "C", "C", "C", "C", "C", "C", "C", "C", "C", "C", "C", "C", "C", "C", "C", "C", "C", "C", "C", "C", "C", "C", "C", "N", "N", "N", "N", "N", "N", "N", "Ni", "Ni", "Ni", "Ge", "Ge", "Ge", "Ge", "Ni", "Ni", "Ni", "Ni", "Ge", "Ge", "Ge", "Ge", "Ni", "Ni", "Ni", "Ni", "Ge", "Ge", "Ge", "Ge", "Ni", "Ni", "Ni", "Ni", "Ge", "Ge", "Ge", "Ge", "Ni", "Ni", "Ni", "Ni", "Ge", "Ge", "Ge", "Ge"], "cartesian_positions_angstrom": [[-2.759, 0.302, -13.621], [-5.471, -2.289, -13.578], [-1.52, 6.009, -13.594], [-4.018, 3.991, -13.515], [-4.981, -0.082, -12.771], [-1.872, 1.927, -11.7], [-2.171, -0.93, -11.696], [-5.541, 2.803, -11.746], [-3.758, 0.778, -11.031], [-4.861, -1.538, -10.965], [-6.283, 0.662, -11.036], [-3.457, 3.44, -11.078], [-5.034, -1.465, -8.518], [-3.77, 0.728, -8.498], [-1.269, 5.096, -8.504], [-2.524, 2.916, -8.454], [-1.262, 0.727, -8.452], [-2.523, -1.456, -8.44], [-5.038, 2.902, -8.441], [-1.267, 3.639, -7.98], [-3.777, -0.737, -7.974], [-5.03, 1.458, -7.973], [-2.514, 1.463, -7.964], [-1.269, -0.722, -7.963], [-5.039, -2.922, -7.963], [-3.783, 3.635, -7.944], [-3.781, -0.725, -6.427], [-1.256, 3.638, -6.43], [-5.035, 1.45, -6.426], [-2.519, 1.455, -6.422], [-1.257, -0.727, -6.422], [-5.037, -2.904, -6.423], [-3.776, 3.635, -6.412], [-2.518, 0.001, -5.912], [-1.258, 2.183, -5.913], [-5.036, -4.361, -5.912], [-5.036, 0.001, -5.913], [-3.779, -2.18, -5.91], [-2.516, 4.363, -5.909], [-3.776, 2.18, -5.909], [-1.259, 2.182, -4.369], [-2.518, 0.0, -4.368], [-3.777, 2.18, -4.367], [-3.777, -2.178, -4.367], [-6.293, 2.181, -4.368], [-5.035, 0.0, -4.368], [-2.515, 4.361, -4.366], [-5.035, -1.451, -3.854], [-1.256, 5.087, -3.855], [-3.777, 0.726, -3.855], [-5.034, 2.908, -3.854], [-1.258, 0.727, -3.856], [-2.517, 2.907, -3.854], [-2.517, -1.454, -3.854], [-5.036, -1.454, -2.313], [-1.259, 5.088, -2.313], [-3.777, 0.727, -2.313], [-5.036, 2.907, -2.313], [-1.259, 0.727, -2.313], [-2.518, 2.907, -2.313], [-2.518, -1.454, -2.313], [-3.777, -0.727, -1.799], [-5.036, 1.454, -1.799], [-2.518, 1.454, -1.799], [-3.777, 3.634, -1.799], [-5.036, -2.907, -1.799], [-1.259, 3.634, -1.799], [-1.259, -0.727, -1.799], [-3.777, -0.727, -0.257], [-5.036, 1.454, -0.257], [-2.518, 1.454, -0.257], [-3.777, 3.634, -0.257], [-5.036, -2.907, -0.257], [-1.259, 3.634, -0.257], [-1.259, -0.727, -0.257], [-2.518, 0.0, 0.257], [-3.777, 2.18, 0.257], [-1.259, 2.18, 0.257], [-2.518, 4.361, 0.257], [-3.777, -2.18, 0.257], [-5.036, 0.0, 0.257], [-1.259, 6.541, 0.257], [-2.518, 0.0, 1.799], [-3.777, 2.18, 1.799], [-1.259, 2.18, 1.799], [-2.518, 4.361, 1.799], [-3.777, -2.18, 1.799], [-5.036, 0.0, 1.799], [-1.259, 6.541, 1.799], [-1.259, 0.727, 2.313], [-2.518, 2.907, 2.313], [-5.036, -1.454, 2.313], [-1.259, 5.088, 2.313], [-2.518, -1.454, 2.313], [-3.777, 0.727, 2.313], [-5.036, 2.907, 2.313], [-1.261, 0.726, 3.854], [-2.52, 2.906, 3.852], [-5.038, -1.455, 3.852], [-1.259, 5.088, 3.855], [-2.518, -1.455, 3.854], [-3.778, 0.727, 3.853], [-5.037, 2.906, 3.853], [-5.036, -2.908, 4.365], [-5.034, 1.455, 4.367], [-3.778, -0.728, 4.364], [-1.261, 3.632, 4.365], [-3.777, 3.631, 4.366], [-2.52, 1.453, 4.367], [-1.259, -0.728, 4.368], [-5.036, 1.454, 5.911], [-5.037, -2.909, 5.907], [-1.263, 3.63, 5.906], [-3.779, -0.73, 5.906], [-3.778, 3.631, 5.911], [-2.523, 1.451, 5.912], [-1.259, -0.73, 5.913], [-1.266, 2.176, 6.421], [-5.038, 0.0, 6.413], [-3.774, -2.186, 6.421], [-2.523, -0.001, 6.424], [-5.031, -4.362, 6.427], [-3.778, 2.18, 6.439], [-2.52, 4.352, 6.429], [-5.048, -0.009, 7.944], [-1.237, 2.164, 7.954], [-3.769, -2.162, 7.954], [-0.011, -0.008, 7.97], [-2.505, -0.012, 7.967], [-2.515, 4.373, 7.974], [-3.786, 2.175, 7.996], [-5.031, -1.458, 8.422], [-1.246, 0.718, 8.448], [-2.508, -1.447, 8.455], [-1.264, 5.084, 8.456], [-3.801, 0.714, 8.498], [-2.504, 2.884, 8.542], [-5.026, 2.927, 8.528], [-4.425, 0.657, 10.828], [-2.266, 2.666, 10.773], [-4.853, 3.238, 10.825], [-5.026, -1.496, 11.529], [-2.397, 0.612, 11.723], [-5.801, 1.749, 12.24], [-3.226, 4.113, 12.189], [-4.239, 0.006, 13.364], [-1.627, 2.294, 13.342], [-4.064, -2.66, 13.403], [-1.514, -0.508, 13.494], [-3.831, 2.168, 14.307], [-1.301, 4.341, 14.418], [-0.665, 1.087, 15.077], [-3.212, -1.13, 15.082], [-2.191, 2.77, 16.065], [-4.654, 0.625, 16.077], [-2.333, 5.524, 16.149], [-4.823, 3.328, 16.136], [-2.548, 0.708, 17.143], [-5.082, -1.472, 17.131], [-5.695, 1.792, 17.789], [-3.185, 3.961, 17.799], [-1.695, 2.255, 18.823], [-4.213, 0.078, 18.813], [-1.537, -0.486, 18.856], [-4.062, -2.67, 18.853], [-3.817, 2.155, 19.886], [-1.304, 4.348, 19.875], [-0.668, 1.053, 20.541], [-3.208, -1.124, 20.534], [-2.129, 2.796, 21.517], [-4.709, 0.616, 21.544], [-2.33, 5.498, 21.614], [-4.846, 3.344, 21.578], [-2.526, 0.672, 22.527], [-5.081, -1.419, 22.693], [-5.682, 1.856, 23.337], [-3.229, 3.836, 23.326]]}}], "notes_on_the_results": {"notes": ["the relaxation of cell 1 stopped before it had settled, so those values aren't a fully relaxed interface's", "the search could add or remove atoms at the chemical potentials given, as if from a reservoir, and the interface energy includes what that gained; had the two crystals been their only source, with pure elements left over, the same cells would give 5.27 J/m², or less if those elements reacted in turn"]}, "run_times": ["structure search with the learned potential PET-MAD (177 atoms): 1,429 s on 16 vCPUs (AMD EPYC).", "r²SCAN relaxation in our DFT code (177 atoms): 670 s on 16 vCPUs (AMD EPYC).", "r²SCAN single point in our DFT code (177 atoms): 2,556 s on 16 vCPUs (Intel Xeon)."]}